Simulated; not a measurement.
{"formula": "K3AgZn2F9", "space_group": "P-3m1", "property": "orbital make-up of the electronic states", "method": {"name": "r²SCAN, with Löwdin's projections of the states", "program": "our DFT code", "known_error": "In our tests on 61 crystals, our DFT code and VASP agreed within 0.05 eV on a centre and 1 point on a share nine times in ten, but another choice of orbitals often changes a share by 10 to 60% of itself, and typically moves a centre by 0.1 eV, or by 0.3 for an early metal's d and 0.7 for a metal's p."}, "notes": ["Our DFT code projects the states on free atoms' orbitals, made orthogonal by Löwdin's method, and our own script averages over energy, so counts and shares are approximate.", "A shell's centre is the mean energy of the middle 80% of its filled states, over all its element's atoms, and its marks are the means around their 10% and 90% points. Its count includes its share of the bonds, so a formally empty shell has one too.", "What a shell has below the lowest energy that is counted, as in the 2s bands of N, O and F, is left out, so its count can be short.", "In our tests against measurement (in arXiv:1505.05245 and arXiv:2007.11150), r²SCAN put the d states of Zn and Cd 1.6 to 3.2 eV too high.", "Energies are from the Fermi level, and states are counted down to −12 eV, or −17 for K 3p and Zn 3d. A shell may have gaps between its marks, so its centre is a mean and needn't be a level. Weight in a distant band can pull a mark far out, and the centre too.", "Densities of states are of both spins, and are converged to about 5%, except beside narrow peaks and in dips. Those at the Fermi level are averaged over about 0.1 eV, so beside a steep edge they take in its tail.", "The empty d shell of K isn't projected on, though those of Ca, Sr and Ba are. So the other atoms' figures take in part of that weight, and can read up to about a fifth higher than they would beside one of those three.", "The rest of the states lies in shells that aren't named, such as most elements' outer s, or in no orbital, as between the atoms. Most metals' empty p shells aren't projected on, so their neighbours' counts and shares take in part of that weight.", "The remaining notes are on the crystal's structure and ground state.", "Without a U, r²SCAN can turn an insulating oxide or halide with moments into a metal.", "r²SCAN can give a metal moments that are too large, or that the real one lacks, and can choose the wrong order."], "caution": "The crystal's structure or ground state is in some doubt; see the notes after the results.", "structure": {"cell": {"a": 5.842, "c": 7.205}, "sites": [["K", "1a", 0, 0, 0], ["K", "2d", "1/3", "2/3", 0.3355], ["Ag", "1b", 0, 0, 0.5], ["Zn", "2d", "1/3", "2/3", 0.8446], ["F", "3e", 0.5, 0, 0], ["F", "6i", 0.1748, 0.8252, 0.6807]], "relaxed_in": "r²SCAN", "starting_structure": "a calculated one from the Alexandria database"}, "values": {"filled_shells": {"K 3p": {"electrons_per_atom": 6.0, "centre_eV": -11.97, "lower_mark_eV": -12.1, "upper_mark_eV": -11.9}, "Ag 4d": {"electrons_per_atom": 9.4, "centre_eV": -2.76, "lower_mark_eV": -5.2, "upper_mark_eV": -0.8}, "Zn 3d": {"electrons_per_atom": 9.9, "centre_eV": -4.42, "lower_mark_eV": -6.0, "upper_mark_eV": -2.5}, "F 2p": {"electrons_per_atom": 5.8, "centre_eV": -3.7, "lower_mark_eV": -5.8, "upper_mark_eV": -2.3}}, "states_at_the_fermi_level_per_eV_per_atom": 0.16, "mean_states_per_eV_per_atom_in_ranges_from_the_fermi_level": {"−1.5 to 0 eV": 0.14, "−0.3 to 0 eV": 0.13, "0 to 0.3 eV": 0.22, "0 to 1.5 eV": 0.044}, "shares_at_the_fermi_level_percent": {"Ag 4d": 54, "F 2p": 38, "Zn 3d": 5, "the rest": 2}, "states_at_the_fermi_level_per_eV_per_atom_of_its_element": {"Ag 4d": 1.33, "Zn 3d": 0.064, "F 2p": 0.1}}, "ground_state": {"method": "r²SCAN", "program": "our DFT code", "energy_above_hull_meV_per_atom": 24, "magnetic_order": "ferromagnetic", "kind_of_order_is_decided_in_this_method": false}, "notes_on_the_results": {"notes": ["Within 1.5 eV of the Fermi level the density of states, per eV and atom and averaged over about 0.1 eV, is highest (0.27) at +0.10 eV. It stays above half of that from −0.08 to +0.23 eV. Within 1.5 eV of the Fermi level it is lowest (0.000) at the upper end of that range.", "The remaining notes are on the crystal's structure and ground state.", "The magnetic order is undecided, since the lowest states are too close to rank with confidence.", "The Ag ions lie on a symmetry axis and, by a rough count from the net moment, may have their d level partly filled. Uniform strains that split it led to no clearly lower state, but no run started from a Jahn–Teller distortion that alternates from ion to ion. So r²SCAN could have missed a gap that needs such a distortion, or an order of the orbitals or charges.", "The ground state's Fermi level lies about 0.3 eV below a gap of about 3.4 eV, with 1 hole between them for every 15 atoms."]}, "run_times": {"this_property": ["Our DFT code, r²SCAN single point with density of states (15 atoms, 245 k-points, 1,521-point k-mesh for the density of states, spin-polarised): 60 s on 16 vCPUs (Intel Xeon)."]}}